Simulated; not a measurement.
{"formula": "Sr2Ca2Au3", "space_group": "R-3m", "property": "electric field gradients and quadrupole couplings", "method": {"name": "r²SCAN", "program": "dft", "known_error": "These runs use's own PAW data, which differ from the ground state's."}, "notes": ["The gradients are for atoms at rest. Vzz is the tensor's principal value of largest size. A coupling is the size of eQVzz/h, for the isotope's tabulated quadrupole moment Q (Stone, IAEA, INDC(NDS)-0833, 2021). A site's number counts its element's sites in the structure's order.", "Spin–orbit coupling is left out, which can move the gradients at and beside Au. In our tests it moved some heavy elements' by next to nothing, and Bi's in Bi₂Se₃ by over half."], "caution": "Some of these results are doubtful; see the notes after them.", "values": {"sites": {"Sr": {"Vzz_1e21_V_per_m2": -1.08, "asymmetry": 0.0, "isotope": "87Sr", "quadrupole_coupling_size_MHz": 7.94, "highest_NQR_line_MHz": 1.32}, "Ca": {"Vzz_1e21_V_per_m2": 1.26, "asymmetry": 0.0, "isotope": "43Ca", "quadrupole_coupling_size_MHz": 1.24, "highest_NQR_line_MHz": 0.266}, "Au1": {"Vzz_1e21_V_per_m2": 4.52, "asymmetry": 0.0, "Vzz_axis": "along c (towards a neighbouring Sr)", "isotope": "197Au", "quadrupole_coupling_size_MHz": 59.8, "highest_NQR_line_MHz": 29.9}, "Au2": {"Vzz_1e21_V_per_m2": -6.44, "asymmetry": 0.0, "Vzz_axis": "along c (along its bonds to Ca and Sr)", "isotope": "197Au", "quadrupole_coupling_size_MHz": 85.2, "highest_NQR_line_MHz": 42.6}}}, "structure": {"cell": {"a": 5.167, "c": 26.395}, "sites": [["Sr", "6c", 0, 0, 0.1225], ["Ca", "6c", 0, 0, 0.3704], ["Au", "3a", 0, 0, 0], ["Au", "6c", 0, 0, 0.2527]], "relaxed_in": "r²SCAN", "starting_structure": "a calculated one from the Alexandria database"}, "ground_state": {"method": "r²SCAN", "program": "dft", "energy_above_hull_meV_per_atom": 81, "magnetic_order": "none"}, "notes_on_the_results": {"notes": ["At Au1, a coarser mesh of k-points changes the gradient by 6%.", "By Löwdin's projections in the DFT code, Au1's d orbitals hold 9.69 electrons, and dxy + dx²−y² − (dxz + dyz)/2 − dz² is 0.00, with z along the axis of Vzz; Au2's d orbitals hold 9.69 electrons, and dxy + dx²−y² − (dxz + dyz)/2 − dz² is 0.00, with z along the axis of Vzz. These counts move charge from anions to cations, so they compare only between sites with like neighbours, and to about 0.03 electron. A positive imbalance makes Vzz more positive, but uneven p orbitals, which aren't counted, often outweigh it.", "The gradient at Au1 and Au2 is less sure than the known error says. Those of linear gold(I) were 11 to 38% too small, and those of square-planar gold(III) up to 1.9 mm/s off, most of all where the measured one is near zero.", "At Sr and Ca, a coarser mesh of k-points may change the gradient by up to a quarter, or by 0.04 × 10²¹ V/m² where it is small."]}, "run_times": {"this_property": ["r²SCAN single point with electric field gradients (7 atoms, 2,048 k-points): 1.9 min on 4 vCPUs (Intel Xeon).", "r²SCAN single point with electric field gradients on a coarser k-mesh as a check (7 atoms, 864 k-points): 61 s on 4 vCPUs (Intel Xeon).", "r²SCAN single point (7 atoms, 500 k-points): 25 s on 4 vCPUs (Intel Xeon).", "Together these used 14 vCPU-minutes."]}}